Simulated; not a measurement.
{"subject": "Diffusion of one Fe adatom on bare InAs(110)", "series": ["Adatoms on bare InAs(110), in which the adatom changes", "Fe adatoms on bare faces of compounds and semiconductors, in which the substrate changes"], "substrate": "The cell has In₃₀As₃₀ and one adatom, in 12.90 × 12.16 Å at 90°, and is 24.6 Å high. The slab was cut from the bulk crystal, with 5 atomic layers and a bare, relaxed back. The lowest 2 are held. Its lattice constants are r²SCAN+rVV10's. The clean slab was relaxed in each semilocal method, also from one random shake, which found nothing lower by over 0.02 eV.", "method": {"r²SCAN+rVV10": "Plane-wave PAW in the DFT code, with a cutoff of 510 eV (the middle of a smooth one), 2 × 2 k-points shifted off Γ, Gaussian smearing of 0.01 eV extrapolated to zero, and a dipole correction. Spin is collinear, with a free moment. Each site and saddle is converged to 0.03 eV/Å on DFT's own forces, and each saddle's DFT curvature along its path is negative or nearly zero, unless a doubt says otherwise. Forces had an SCF tolerance of 1e-6 eV an atom, which is looser than the default. Each energy had the default, and the program's search for lower electronic states.", "rev-vdW-DF2": "Converged in the same way in the same cell, with a cutoff of 420 eV. Its points began at r²SCAN+rVV10's, and it had no search of its own for other sites or paths.", "PBEsol": "Converged in the same way in the same cell, with a cutoff of 420 eV. r²SCAN+rVV10's points didn't give its barriers, so it had a search of its own, from those paths.", "HSE06+D3(BJ)": "Single points on r²SCAN+rVV10's structures, at 420 eV, with the search for lower electronic states. D3 has its published weights, under which its coefficients can jump along a path, so the barriers are HSE06's without it. Only each route's highest saddle was repeated.", "search": "The learned potential PET-OMat-S v1.0.0, corrected to this case's 140 r²SCAN+rVV10 points, proposed the structures. From 16 unlike places it found 2 sites and traced 3 paths between sites. Exchange with the surface's atoms isn't covered. Every energy here is DFT's, but which sites a saddle joins, and the stability of each point in other directions, rest on that corrected potential. Further rounds let routes stop at minima beneath the surface that lie above the lowest site, but DFT converged no lower route, so the sites and routes are the earlier rounds'.", "left_out": "The energies have no zero-point or thermal part, and no spin–orbit coupling. The cell is neutral, and the surface has no defects but those named."}, "known_errors": ["Against 87 measured barriers on flat faces, mostly of metals, r²SCAN+rVV10's median error is 26% (0.08 eV), more often too high than too low, which misses our mark of 20%. Between cases that share an adatom or a substrate and differ by over 0.1 eV, it has the right order in 169 of 186 pairs, with a mean error of 47% of the mean difference. The measurements have errors too, and those of different laboratories sometimes differ severalfold. Only 9 of them aren't on metals (Ge(001), Si(001), TiO2(110), graphene), and there the median error is 31% (0.09 eV), or 26% in PBEsol.", "Against 26 measured adsorption energies of metal atoms, nearly all on metals, r²SCAN+rVV10's median error is 26% (0.53 eV; always guessing the measured median gives 15%), and it binds too strongly in 21. That misses our mark of 10%.", "A harder search from other starts, begun on another potential, was made for 19 random cases of this sort (4 slower ones, on the less symmetric faces above all, had not ended, and may do worse). It changed 1 of 18 barriers by over 0.03 eV (+0.12 eV), and 3 more had a value in only one of the searches. Rearranged structures are only met by chance, and it met one over 0.1 eV below the usual search's lowest in 4 of those cases. In one its lowest site was 0.1 eV (3%) lower.", "Thicker or wider slabs of this sort weren't tried with an adatom."], "meanings": "An adsorption energy is from the clean slab and the free atom, and is negative where the atom binds. A barrier for hopping is the highest saddle on the lowest route that was found from the adatom's lowest site to a copy of it, less that site's energy. A structure counts as rearranged, and not as a site, if an atom of the slab has left its place, or if the adatom lies over 2 Å below where it would touch the slab from above (by covalent radii).", "doubts": ["Some of these results are doubtful; see the notes after them."], "energies_eV": {"barrier for hopping, in the easiest direction": {"r²SCAN+rVV10": 0.286, "rev-vdW-DF2": 0.36, "PBEsol": 0.329, "HSE06": 0.163}, "barrier for hopping, in any other direction": {"r²SCAN+rVV10": 1.038, "rev-vdW-DF2": 1.188, "HSE06": 0.776}, "adsorption energy": {"r²SCAN+rVV10": -2.598, "rev-vdW-DF2": -2.669, "PBEsol": -3.108, "HSE06+D3(BJ)": -2.039}, "adsorption energy in the rearranged structure": {"r²SCAN+rVV10": -3.378}}, "not_found": ["PBEsol has no barrier for hopping in any other direction, as its search found no stable site or no path for that."], "agreement_between_methods": ["The barrier for hopping spans 0.197 eV among these 4 methods, or 69% of their mean size.", "The adsorption energy spans 1.069 eV among these 4 methods, or 41% of their mean size.", "They agree on the sign of each energy that more than one of them gives."], "routes_in_r²SCAN+rVV10": {"barrier for hopping, in the easiest direction": "The route runs along the [1-10] chains. On the corrected potential the route has 1 move, of 4.3 Å, and advances by (-4.3, 0.0) Å.", "barrier for hopping, in any other direction": "The route runs across the [1-10] chains. On the corrected potential the route has 2 moves, of 3.5 and 4.3 Å, and advances by (0.0, 6.1) Å."}, "sites_and_saddles_in_r²SCAN+rVV10": {"lowest site": {"nearest_neighbours_A": "1 As at 2.43, 1 As at 2.57, 1 In at 2.69, 1 As at 2.76, 1 In at 2.87, 2 In at 3.17", "height_over_the_clean_slab's_outermost_atom_A": -0.38, "most_displaced_atom_of_the_slab": "In, by 0.73 Å", "adatom's_Bader_charge_e": 0.49, "adatom's_Hirshfeld_moment_muB": 3.23, "cell's_moment_muB": 4.0, "highest_filled_and_lowest_empty_level_at_the_sampled_k_points_from_the_vacuum_eV": {"r²SCAN+rVV10": [-4.54, -3.95], "HSE06+D3(BJ)": [-4.58, -3.72]}, "atoms_around_the_adatom_A": "Fe 0.00 0.00 0.00; As 0.22 1.16 -2.13; As -1.87 -1.72 0.38; In 0.15 2.68 0.26; As 2.21 -1.61 0.34; In -1.97 -0.41 -2.04; In 2.35 -0.41 -2.08; In 0.20 -3.15 -0.35"}, "saddle of the hop in the easiest direction": {"energy_over_the_lowest_site_eV": 0.286, "nearest_neighbours_A": "2 As at 2.51, 1 In at 2.59, 1 In at 2.85", "height_over_the_clean_slab's_outermost_atom_A": -0.17, "most_displaced_atom_of_the_slab": "In, by 0.77 Å", "adatom's_Bader_charge_e": 0.49, "adatom's_Hirshfeld_moment_muB": 3.35, "cell's_moment_muB": 4.0, "highest_filled_and_lowest_empty_level_at_the_sampled_k_points_from_the_vacuum_eV": {"r²SCAN+rVV10": [-4.59, -3.93], "HSE06+D3(BJ)": [-4.64, -3.61]}, "adatom's_rough_share_of_the_motion_along_the_path": 0.85, "atoms_around_the_adatom_A": "Fe 0.00 0.00 0.00; As -1.10 0.54 -2.19; As 0.99 -2.31 0.04; In -1.25 2.26 0.18; In 1.04 -1.08 -2.43; In -1.22 -3.62 -0.58; As 3.16 0.50 -2.23; As 0.99 3.80 0.24; In 3.09 2.48 -0.49; As -3.30 -2.28 0.18; In -3.23 -1.02 -2.18"}, "saddle of the hop in another direction": {"energy_over_the_lowest_site_eV": 1.038, "nearest_neighbours_A": "1 As at 2.39, 1 In at 2.58", "height_over_the_clean_slab's_outermost_atom_A": 1.69, "most_displaced_atom_of_the_slab": "In, by 0.42 Å", "adatom's_Bader_charge_e": 0.28, "adatom's_Hirshfeld_moment_muB": 3.73, "cell's_moment_muB": 4.0, "highest_filled_and_lowest_empty_level_at_the_sampled_k_points_from_the_vacuum_eV": {"r²SCAN+rVV10": [-4.49, -3.6], "HSE06+D3(BJ)": [-4.42, -3.36]}, "adatom's_rough_share_of_the_motion_along_the_path": 0.77, "atoms_around_the_adatom_A": "Fe 0.00 0.00 0.00; As -1.44 0.63 -1.80; In 0.81 -0.96 -2.25; As 2.81 0.67 -1.68; In -3.67 -0.60 -2.39; In -1.43 2.02 -4.06"}, "rearranged structure": {"energy_over_the_lowest_site_eV": -0.779, "place": "beneath the surface", "nearest_neighbours_A": "3 As at 2.43, 1 In at 2.94", "height_over_the_clean_slab's_outermost_atom_A": -0.95, "most_displaced_atom_of_the_slab": "In, by 2.78 Å, with its neighbours 1 Fe at 2.94, 1 As at 3.14, 2 As at 3.27 Å", "adatom's_Bader_charge_e": 0.6, "adatom's_Hirshfeld_moment_muB": 3.36, "cell's_moment_muB": 4.0, "highest_filled_and_lowest_empty_level_at_the_sampled_k_points_from_the_vacuum_eV": {"r²SCAN+rVV10": [-4.99, -3.82]}, "atoms_around_the_adatom_A": "Fe 0.00 0.00 0.00; As 1.99 1.05 0.91; As -1.99 1.05 0.92; As 0.00 -1.96 -1.44; In 0.00 -2.42 1.67; In -2.11 2.46 -1.31; In 2.11 2.46 -1.31; In 0.00 -0.44 -3.61"}}, "in_the_other_searches": {"PBEsol": {"lowest site": {"nearest_neighbours_A": "1 As at 2.50, 2 As at 2.52, 1 In at 2.60, 2 In at 2.76", "size_of_the_adatom's_moment_muB": 2.26}, "saddle of the easiest hop": {"nearest_neighbours_A": "1 As at 2.31, 1 As at 2.41, 1 In at 2.62, 1 In at 2.63", "size_of_the_adatom's_moment_muB": 2.43}}}, "clean_surface": {"band_edges_on_a_Γ_centred_2x2_mesh_from_the_vacuum_eV": {"r²SCAN+rVV10": [-5.1, -4.14], "HSE06+D3(BJ)": [-5.23, -3.97]}, "the_same_at_the_k_points_of_the_adatom's_runs,_which_can_miss_the_edges": {"r²SCAN+rVV10": [-5.4, -3.71], "HSE06+D3(BJ)": [-5.54, -3.54]}}, "free_atom": {"moment_muB": {"r²SCAN+rVV10": 4.0, "rev-vdW-DF2": 4.0, "PBEsol": 4.0, "HSE06+D3(BJ)": 4.0}}, "notes_on_the_results": {"doubts": ["The search met a structure in which the atom has gone beneath the surface, or displaced or reacted with its atoms, and which is 0.78 eV lower in r²SCAN+rVV10 and 0.67 eV lower in PBEsol. So any barriers are those of a metastable adatom, and the barrier to that structure, which wasn't calculated, may be lower.", "In r²SCAN+rVV10 a path between sites that is lower than the hop leads down into a rearranged structure, on the corrected potential. It wasn't counted as a hop, so the atom may well sink or react before it hops, and no rates are given.", "At the lowest site the atom lies within the top layers, with six or more of their atoms around it, so it is no ordinary adatom.", "For the lowest site, the program warned in HSE06+D3(BJ) that D3's coefficients switch near this geometry, which affects the adsorption energy.", "In rev-vdW-DF2 the spin differs between a site and its saddle. The barrier assumes that it changes freely, and a crossing of the two states elsewhere on the path could lie higher.", "The methods give the adatom unlike spins at its lowest site, with 3.2 μB in r²SCAN+rVV10, 2.8 μB in rev-vdW-DF2, 2.3 μB in PBEsol and 3.3 μB in HSE06+D3(BJ)."]}, "run_times": ["r²SCAN+rVV10 relaxation of a clean slab (60 atoms): 108 s on 16 vCPUs (AMD EPYC).", "search for sites and paths on the learned potential PET-OMat-S v1.0.0 (61 atoms): 201 s on 8 vCPUs (AMD EPYC).", "r²SCAN+rVV10 single points that steer the search in the DFT code, 21 runs (61 atoms): 18 to 60 s each on one H100.", "search for sites and paths on the learned potential PET-OMat-S v1.0.0, corrected to the DFT points so far, 13 runs (61 atoms): 131 to 2,948 s each on 8 vCPUs (AMD EPYC, Intel Xeon).", "r²SCAN+rVV10 points that settle a minimum, and its search for lower states, in the DFT code, 7 runs (61 atoms): 49 to 127 s each on one H100.", "r²SCAN+rVV10 points that settle a saddle, and its search for lower states, in the DFT code, 11 runs (61 atoms): 57 to 107 s each on one H100.", "search for sites and paths on the learned potential PET-OMat-S v1.0.0, corrected to the DFT points so far (61 atoms): 465 s on 16 vCPUs (AMD EPYC).", "r²SCAN+rVV10 single point of a clean slab, with the search for lower states, in the DFT code (60 atoms): 111 s on 16 vCPUs (AMD EPYC).", "r²SCAN+rVV10 states of a free atom in the DFT code (1 atoms): 74 s on 8 vCPUs (AMD EPYC).", "r²SCAN+rVV10 single point of a clean slab, for its band edges, in the DFT code (60 atoms): 16 s on one H200.", "r²SCAN+rVV10 single points for the adatom's vibrations in the DFT code, 3 runs (61 atoms): 34 to 48 s each on one H100.", "rev-vdW-DF2 relaxation of a clean slab, 2 runs (60 atoms): 60 to 90 s each on 16 vCPUs (AMD EPYC).", "rev-vdW-DF2 single point of a clean slab, with the search for lower states, in the DFT code (60 atoms): 99 s on 16 vCPUs (AMD EPYC).", "rev-vdW-DF2 states of a free atom in the DFT code (1 atoms): 234 s on 8 vCPUs (AMD EPYC).", "rev-vdW-DF2 points that settle a minimum, and its search for lower states, in the DFT code, 2 runs (61 atoms): 39 to 55 s each on one H100.", "rev-vdW-DF2 points that settle a saddle, and its search for lower states, in the DFT code, 2 runs (61 atoms): 50 to 168 s each on one H100.", "PBEsol relaxation of a clean slab, 2 runs (60 atoms): 11 to 75 s each on 16 vCPUs (AMD EPYC).", "PBEsol single point of a clean slab, with the search for lower states, in the DFT code (60 atoms): 97 s on 16 vCPUs (AMD EPYC).", "PBEsol states of a free atom in the DFT code (1 atoms): 20 s on 8 vCPUs (AMD EPYC).", "PBEsol points that settle a minimum, and its search for lower states, in the DFT code, 3 runs (61 atoms): 36 to 59 s each on one H100.", "PBEsol points that settle a saddle, and its search for lower states, in the DFT code, 2 runs (61 atoms): 35 to 62 s each on one H100.", "PBEsol single points that steer the search in the DFT code, 5 runs (61 atoms): 15 to 23 s each on one H100.", "HSE06+D3(BJ) single point of a clean slab, with the search for lower states, in the DFT code (60 atoms): 39 s on one H200.", "HSE06+D3(BJ) states of a free atom in the DFT code (1 atoms): 105 s on 8 vCPUs (AMD EPYC 9755).", "HSE06+D3(BJ) single point of a clean slab, for its band edges, in the DFT code (60 atoms): 11 s on one H200.", "HSE06+D3(BJ) single points, with the search for lower states, in the DFT code (61 atoms): 263 s on one H100."]}